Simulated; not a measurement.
{"formula": "Rh", "space_group": "Fm-3m", "property": "relaxed structure and ground state", "method": {"name": "RPBE", "program": "dft", "in_general": "The crystal is relaxed with density functional theory in a plane-wave PAW code, using RPBE, a GGA functional, with spin. DFT starts from a learned potential's guess (PET-MAD or PET-OMat) where that lies near the starting structure, and from the starting structure too where the guess goes far. A few collinear magnetic orders are tried wherever a moment survives, and the relaxation keeps the starting symmetry unless such an order lowers it. All this is at 0 K, for perfectly ordered crystals, without zero-point energy, spin–orbit coupling, a Hubbard U or long-range dispersion forces."}, "values": {"volume_Å3_per_atom": 14.3, "density_g_per_cm3": 11.95, "formation_energy_eV_per_atom": 0.0, "band_gap_eV": 0.0, "magnetic_order": "none"}, "structure": {"cell": {"a": 3.853}, "sites": [["Rh", "4a", 0, 0, 0]], "relaxed_in": "RPBE", "starting_structure": "a measured one from the Crystallography Open Database", "before_relaxation": {"space_group": "Fm-3m", "cell": {"a": 3.803}, "sites": [["Rh", "4a", 0, 0, 0]]}}, "measured": ["Measured at an unlisted temperature: a = 3.803 Å (Wyckoff, Crystal Structures, volume 1, 1963; COD 9008482). The relaxed volume is 4.0% larger."], "notes_on_the_results": {"notes": ["Relaxed Rh: space group Fm-3m, 1 atom in the primitive cell, 14.30 Å³ per atom, 11.95 g/cm³", "Neighbours: Rh has 12 Rh at 2.72 Å [cuboctahedron].", "Formation energy: 0.000 eV per atom, from fcc Rh (space group Fm-3m).", "Magnetism: no moments. No lower state came from starting with parallel or opposed spins.", "Band gap (RPBE): none, so it is a metal. The density of states at the Fermi level, averaged over about 0.1 eV, is 1.40 per eV per atom."]}, "run_times": {"this_calculation": ["RPBE single point, 6 runs: from 1 s (1 atom, 9×9×9 k-mesh, spin-polarised) to 6 s (2 atoms, 2,048 k-points, spin-polarised, light settings) on 4 vCPUs, summing to 14 s.", "RPBE relaxation, 2 runs (1 atom): 3 s (19×19×19 k-mesh, 5 steps) and 6 s (24×24×24 k-mesh, 4 steps) on 4 vCPUs.", "RPBE single point with band energies (1 atom, 14×14×14 k-mesh, bands at 413 k-points): 1 s on 4 vCPUs (AMD EPYC).", "Together these used 96 vCPU-seconds."]}}